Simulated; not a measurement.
{"formula": "Nd10OSe14", "space_group": "I4_1/acd", "property": "an insulator's band gap by Slater's half-occupation idea, a semilocal stand-in for GW", "method": {"name": "the DFT-1/2 method, starting from the crystal as relaxed in r²SCAN+rVV10", "program": "VASP 6.6.1; Quantum ESPRESSO 7.5 for the free atoms' tabulated potentials", "run_in": "PBEsol-1/2", "in_general": "Ferreira, Marques and Teles's method (2008) adds to PBEsol the change in an atom's potential on losing half an electron, cut off to give the widest gap. It is self-consistent, without spin–orbit coupling. Against Tran and Blaha's measured gaps (2017), ours average 0.3 eV too wide for 32 semiconductors (at worst 1.0), and too narrow for five wide-gap oxides (0.5), seven wide-gap halides (1.0), and copper(I) oxide and halides (0.9). Quantum ESPRESSO's atomic code gives that change in the potential, and VASP the levels. Our own scripts trim the change, add it to the PAW data, choose the shells and radii, and find the band edges.", "caveats": ["Its base functional and its rule for d shells were kept here partly because the alternatives overshot measured gaps further, and this crystal may have been among those compared.", "Our PAW files hold the 4f electrons of Nd in the core, as those of a trivalent ion, so its 4f moments and levels are left out unless a method treats that shell by name."]}, "structure": {"origin_choice": 2, "cell": {"a": 15.652, "c": 20.69}, "sites": [["Nd", "16f", 0.1336, 0.3836, 0.125], ["Nd", "32g", 0.0048, 0.1209, 0.8097], ["Nd", "32g", 0.1298, 0.0271, 0.0474], ["O", "8a", 0, 0.25, 0.375], ["Se", "16e", 0.3541, 0, 0.25], ["Se", "32g", 0.0225, 0.1185, 0.5024], ["Se", "32g", 0.0386, 0.0705, 0.1717], ["Se", "32g", 0.1566, 0.0713, 0.9071]], "relaxed_in": "r²SCAN+rVV10", "starting_structure": "a measured one from the Crystallography Open Database"}, "values": {"band_gap_in_PBEsol-1/2_in_eV": 2.66, "excess_of_the_least_direct_gap_over_the_band_gap_in_PBEsol-1/2_in_eV": 0.02}, "notes_on_the_results": {"notes": ["Band gap in PBEsol-1/2, by VASP, on the structure that r²SCAN+rVV10 gave: 2.66 eV, indirect, from Γ to a point near k = (0, 0, 0.33). At their nearest, the two edges' k-points lie 0.10 Å⁻¹ apart. The least direct gap is 2.68 eV, at Γ. Here k is in the reciprocal axes of the conventional cell.", "In plain PBEsol, the valence top's projection on the atoms' orbitals is 91% Se p. Half an electron was taken from Se 4p.", "The radius was scanned on a coarser k-mesh, where plain PBEsol gives a gap of 1.33 eV. With Se 4p's potential cut off at 1.66, 1.94 and 2.27 Å, the gap is 2.41, 2.64 and 2.57 eV, so 2.02 Å was taken, at the peak of a curve through those.", "With the correction, the projection is 92% Se p at the valence top, and 81% Nd d at the conduction bottom.", "Band gap in r²SCAN+rVV10 itself, by our DFT code in the ground state: 1.72 eV, indirect, from Γ to a point near k = (0, 0, 0.33)."]}, "run_times": {"this_calculation": ["VASP, PBEsol-1/2 ground state and band-edge search, with the coarser runs that choose the correction (100 atoms, 4 k-points): 2.4 h on 60 vCPUs (AMD EPYC)."]}}